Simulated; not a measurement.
{"formula": "ZnS", "space_group": "P6_3mc", "property": "Seebeck coefficient against doping and temperature", "of": {"carriers": "electrons"}, "method": {"name": "Boltzmann equation at a constant relaxation time, on r²SCAN's bands with spin–orbit coupling", "program": "The DFT code and BoltzTraP2 26.3.1", "known_error": "In our only tests with gaps over 1 eV in r²SCAN, on three oxides and TiCoSb, whose gaps reach 2.2 eV, it fell short of all 14 measured coefficients, typically by a third. Our checks add no k-points between the lines that a note describes, so a value can occasionally be off by several times what they show, above all where many bands cross near an edge, as in a supercell."}, "notes": ["Each mass is that of one parabolic band with as many electrons and the same conductivity or Seebeck coefficient.", "The values without an axis are for grains of all orientations side by side.", "While one sign of carrier conducts, the coefficient depends on how the relaxation time changes with energy, and not on its length. The second set of values has scattering in proportion to the density of states, which in doped crystals missed measurements by more, nearly always falling short, and sometimes had the wrong sign.", "The highest power factor is sought among the dopings of 10¹⁷ to 10²¹ per cm³ that give the coefficient the carriers' own sign, and leave the Fermi level within 0.5 eV of the gap.", "Doping only moves the Fermi level in the static crystal's bands, which is crude at 10²¹ per cm³. Phonon drag and polarons are left out, and whether the crystal can be so doped or so heated isn't calculated.", "The remaining notes are on the crystal's structure and ground state.", "The gap in r²SCAN is typically 20 to 30% too narrow, by our tests."], "values": {"net_doping_per_cm3": [1e+18, 1e+19, 1e+20, 1e+21], "seebeck_coefficient_microvolt_per_K": {"300 K": [-287, -116, -27, null], "600 K": [-376, -189, -57, null], "900 K": [-430, -237, -85, null]}, "seebeck_coefficient_with_scattering_by_density_of_states_microvolt_per_K": {"300 K": [-241, -80, -11, null], "600 K": [-326, -142, -24, null], "900 K": [-375, -185, -41, null]}, "seebeck_coefficient_by_axis_microvolt_per_K": {"a": {"300 K": [-287, -116, -31, null], "600 K": [-378, -190, -60, null], "900 K": [-433, -241, -88, null]}, "c": {"300 K": [null, null, null, null], "600 K": [null, null, null, null], "900 K": [null, null, null, null]}}, "conductivity_over_relaxation_time_1e18_per_ohm_m_s": {"300 K": [0.14, 1.3, 10, null], "600 K": [0.13, 1.3, 10, null], "900 K": [0.12, 1.2, 9.7, null]}, "conductivity_over_relaxation_time_by_axis_1e18_per_ohm_m_s": {"a": {"300 K": [0.14, 1.3, 11, null], "600 K": [0.13, 1.3, 11, null], "900 K": [0.12, 1.2, 10, null]}, "c": {"300 K": [null, null, null, null], "600 K": [null, null, null, null], "900 K": [null, null, null, null]}}, "fermi_level_above_the_conduction_band_bottom_eV": {"300 K": [-0.02, 0.08, 0.34, null], "600 K": [-0.09, 0.05, 0.34, null], "900 K": [-0.19, 0.0, 0.32, null]}, "conductivity_mass_in_electron_masses": {"300 K": [0.21, 0.21, 0.28, null], "600 K": [0.22, 0.23, 0.28, null], "900 K": [0.23, 0.24, 0.29, null]}, "seebeck_mass_in_electron_masses": {"300 K": [0.2, 0.2, 0.2, null], "600 K": [0.2, 0.2, 0.21, null], "900 K": [0.2, 0.2, 0.21, null]}, "highest_power_factor_over_relaxation_time_1e10_W_per_m_K2_s": {"300 K": 1.8, "600 K": 4.7, "900 K": 8.1}, "doping_at_that_power_factor_per_cm3": {"300 K": 8e+18, "600 K": 2e+19, "900 K": 3e+19}, "seebeck_coefficient_at_that_power_factor_microvolt_per_K": {"300 K": -133, "600 K": -142, "900 K": -146}, "gap_of_these_bands_eV": 2.69}, "structure": {"cell": {"a": 3.81, "c": 43.577}, "sites": [["Zn", "2a", 0, 0, 0], ["Zn", "2a", 0, 0, 0.2142], ["Zn", "2b", "1/3", "2/3", 0.0714], ["Zn", "2b", "1/3", "2/3", 0.2856], ["Zn", "2b", "1/3", "2/3", 0.4286], ["Zn", "2b", "1/3", "2/3", 0.6428], ["Zn", "2b", "1/3", "2/3", 0.8571], ["S", "2a", 0, 0, 0.0535], ["S", "2a", 0, 0, 0.2677], ["S", "2b", "1/3", "2/3", 0.1249], ["S", "2b", "1/3", "2/3", 0.3391], ["S", "2b", "1/3", "2/3", 0.4821], ["S", "2b", "1/3", "2/3", 0.6963], ["S", "2b", "1/3", "2/3", 0.9107]], "relaxed_in": "r²SCAN", "starting_structure": "a calculated one from the Materials Project"}, "ground_state": {"method": "r²SCAN", "program": "dft", "energy_above_hull_meV_per_atom": 0, "magnetic_order": "none"}, "notes_on_the_results": {"notes": ["The bands have a gap of 2.69 eV, against a gap of 2.71 eV without spin–orbit coupling.", "The sums count the calculated bands' states within 1.2 eV of the band edges, with BoltzTraP2's limit on the Fermi function's argument (fd._FD_XMAX) set to 60. For the second set, our script finds the mean squared velocity at each energy in bins of 0.005 meV, on up to eight randomly shifted k-meshes.", "BoltzTraP2 interpolated the bands from 159 k-points that symmetry leaves distinct, and misses further points near the edges by about 2 meV. The crystal's lattice planes lie up to 43.6 Å apart, so each k-point near a band edge was put on a line of 16 across the zone, at right angles to those planes. As a check, the sums were repeated with lines of half as many, and with a Fourier series that is smoother from one line to the next, each time with other random shifts. That changes the given tables of Seebeck coefficients and conductivities by 4% or less, with a coefficient's size taken as at least 86 μV/K and at most 500. Any that it changes by over 5%, or doesn't give, is null, as is an axis's coefficient wherever its conductivity is. So is any mass or power factor that rests on one, or itself changes by over 10%, or whose best doping isn't settled.", "A Seebeck coefficient is also null where the Fermi level would lie over 0.5 eV beyond the gap, which wasn't calculated."]}, "run_times": {"this_property": ["r²SCAN+SOC single point with band energies, 4 runs (28 atoms, 36 k-points): from 36 s (bands at 11 k-points) to 71 s (bands at 31 k-points) on 16 vCPUs, summing to 3.1 min.", "r²SCAN+SOC single point with band energies (28 atoms, 36 k-points, bands at 127 k-points): 3.7 min on 16 vCPUs (Intel Xeon).", "BoltzTraP2, band interpolation and Boltzmann transport, 3 runs (28 atoms, 84 bands): from 1.9 min (91 irreducible k-points) to 7.0 min (159 irreducible k-points) on 4 vCPUs (AMD EPYC), summing to 13 min.", "Together these used 2.7 vCPU-hours."]}}